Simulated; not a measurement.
{"formula": "BaSrIn2", "space_group": "P4/mmm", "property": "plasma frequency and Fermi velocity", "method": {"name": "r²SCAN", "program": "The DFT code and BoltzTraP2 26.3.1", "known_error": "In our tests on 28 metals, its plasma frequencies missed the measured ones by 13% in the median and were mostly too high, most of all in the magnets Fe and FeSn, at 1.7 and 2.6 times the measured."}, "notes": ["BoltzTraP2 interpolated the bands from 354 irreducible k-points. The sums over the Fermi surface are at 300 K, without spin–orbit coupling. The plasma frequency is Drude's, unscreened. All electrons are taken to have one mean free path λ, which isn't calculated. Correlations that make electrons heavier are left out."], "caution": "The crystal's structure or ground state is in some doubt; see the notes after the results.", "structure": {"cell": {"a": 4.179, "c": 8.251}, "sites": [["Ba", "1a", 0, 0, 0], ["Sr", "1b", 0, 0, 0.5], ["In", "2h", 0.5, 0.5, 0.2813]], "relaxed_in": "r²SCAN", "starting_structure": "a calculated one from the Alexandria database"}, "values": {"plasma_frequency_eV": 4.52, "rms_fermi_velocity_1e5_m_per_s": 7.65, "resistivity_times_mean_free_path_1e-16_ohm_m2": 18.9, "lowest_plasma_frequency_eV": 3.2, "highest_plasma_frequency_eV": 5.06, "resistivity_times_mean_free_path_along_best_axis_1e-16_ohm_m2": 14.8, "resistivity_times_mean_free_path_along_worst_axis_1e-16_ohm_m2": 42.7}, "ground_state": {"method": "r²SCAN", "program": "dft", "energy_above_hull_meV_per_atom": 29, "magnetic_order": "none"}, "notes_on_the_results": {"notes": ["The plasma frequency is 5.06 eV in the ab plane and 3.20 along c, with a root mean square of 4.52. On their own k-mesh, these sums have 0.48 states per eV and atom at the Fermi level.", "The resistivity times λ is 14.8 × 10⁻¹⁶ Ω m² in the ab plane and 42.7 along c, with a harmonic mean of 18.9.", "The remaining notes are on the crystal's structure and ground state.", "Learned potentials relaxed some other structures of this formula and put them higher, and DFT didn't calculate them, so one may still be lower."]}, "run_times": {"this_property": ["r²SCAN single point with band energies, 5 runs (4 atoms, 294 k-points): from 9 s (bands at 60 k-points) to 21 s (bands at 320 k-points) on 4 vCPUs (AMD EPYC), summing to 75 s.", "BoltzTraP2, band interpolation and Boltzmann transport, 3 runs (4 atoms, 4 bands): from 7 s (60 irreducible k-points) to 8 s (354 irreducible k-points) on 4 vCPUs (AMD EPYC), summing to 23 s.", "Together these used 6.5 vCPU-minutes."]}}